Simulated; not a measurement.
{"formula": "La4SnS3", "space_group": "I4/mmm", "property": "electric field gradients and quadrupole couplings", "method": {"name": "r²SCAN+rVV10", "program": "dft", "known_error": "In our tests on 74 crystals, 83 quadrupole couplings of various elements lay typically 10% from the measured ones, and within 25% four times in five, though small ones can be far off."}, "notes": ["The gradients are for atoms at rest. Vzz is the tensor's principal value of largest size. A coupling is the size of eQVzz/h, for the isotope's tabulated quadrupole moment Q (Stone, IAEA, INDC(NDS)-0833, 2021). A site's number counts its element's sites in the structure's order.", "Spin–orbit coupling is left out, which can move the gradients at and beside Sn. In our tests it moved some heavy elements' by next to nothing, and Bi's in Bi₂Se₃ by over half."], "caution": "Some of these results are doubtful; see the notes after them.", "values": {"sites": {"La1": {"Vzz_1e21_V_per_m2": -10.7, "asymmetry": 0.13, "Vzz_axis": "at right angles to c (towards a neighbouring Sn)", "isotope": "139La", "quadrupole_coupling_size_MHz": 53.3, "highest_NQR_line_MHz": 11.4}, "La2": {"Vzz_1e21_V_per_m2": -8.12, "asymmetry": 0.0, "Vzz_axis": "along c (along its bonds to S and Sn)", "isotope": "139La", "quadrupole_coupling_size_MHz": 40.4, "highest_NQR_line_MHz": 8.67}, "Sn": {"Vzz_1e21_V_per_m2": -3.05, "asymmetry": 0.0}, "S1": {"Vzz_1e21_V_per_m2": -0.42, "asymmetry": 0.0, "isotope": "33S", "quadrupole_coupling_size_MHz": 0.707, "highest_NQR_line_MHz": 0.354}, "S2": {"Vzz_1e21_V_per_m2": -0.69, "asymmetry": 0.0, "isotope": "33S", "quadrupole_coupling_size_MHz": 1.16, "highest_NQR_line_MHz": 0.58}}}, "structure": {"cell": {"a": 6.075, "c": 12.11}, "sites": [["La", "4c", 0, 0.5, 0], ["La", "4e", 0, 0, 0.2589], ["Sn", "2a", 0, 0, 0], ["S", "2b", 0, 0, 0.5], ["S", "4d", 0, 0.5, 0.25]], "relaxed_in": "r²SCAN+rVV10", "starting_structure": "a calculated one from the Alexandria database"}, "ground_state": {"method": "r²SCAN+rVV10", "program": "dft", "energy_above_hull_meV_per_atom": 50, "magnetic_order": "none"}, "notes_on_the_results": {"notes": ["At Sn, S1 and S2, a coarser mesh of k-points may change the gradient by up to a quarter, or by 0.04 × 10²¹ V/m² where it is small."]}, "run_times": {"this_property": ["r²SCAN+rVV10 single point with electric field gradients, 2 runs (8 atoms): 11 s (864 k-points) and 13 s (2,025 k-points) on 16 vCPUs."]}}